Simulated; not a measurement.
{"formula": "Mn4FeCo3", "space_group": "Immm", "property": "magnetic moments under pressure", "method": {"name": "r²SCAN, from cells of slightly less and more volume with the shape and atoms relaxed, at 0 K", "program": "dft", "known_error": "In our tests of r²SCAN on three strongly magnetic metals, the net moment's fall with pressure was within 12% of the measured one in two of them, but three times too small in YFe₂, and in 29 crystals whose d ln m/d ln V was 1 or more, another meta-GGA found no magnetic order in half, and typically differed by a factor of two in the rest."}, "notes": ["r²SCAN can give V, Cr or Mn moments that are too large, or that the real metal lacks, and may then make it far too soft. In one test, on ten metals in which a third or more of the atoms were of those elements and had at least 1 μB, three bulk moduli were 24 to 43% below the measured ones, and the rest within 18%.", "The remaining notes are on the crystal's structure and ground state.", "r²SCAN puts the magnetic metals Cr, Fe and Co too low in energy beside many of their compounds, so one that has been made can seem unstable, most of all where that element is among its competing phases.", "r²SCAN can give a metal moments that are too large, or that the real one lacks, and can choose the wrong order.", "r²SCAN's large moments on Mn made several metals' volumes over 5% too large in our tests."], "values": {"log_moment_slope_with_log_volume": 0.59, "hydrostatic_bulk_modulus_GPa": 150}, "structure": {"cell": {"a": 2.934, "b": 4.081, "c": 16.163}, "sites": [["Mn", "4i", 0, 0, 0.2507], ["Mn", "4j", 0.5, 0, 0.3781], ["Fe", "2a", 0, 0, 0], ["Co", "2c", 0.5, 0.5, 0], ["Co", "4j", 0.5, 0, 0.1234]], "relaxed_in": "r²SCAN", "starting_structure": "a calculated one from the Alexandria database"}, "ground_state": {"method": "r²SCAN", "program": "dft", "energy_above_hull_meV_per_atom": 58, "magnetic_order": "antiferromagnetic"}, "notes_on_the_results": {"notes": ["With 2% less and more volume (steps of 0.02 in ln V), and the shape and atoms relaxed, in the same magnetic order, the pressure changes by +3.15 and −2.84 GPa, which is a bulk modulus of 150 GPa. Each 1% of volume changes a by 0.36%, b by 0.31% and c by 0.33%.", "The integral of the spin density's size, which is 2.84 μB per atom, changes by −1.19% when squeezed and by +1.17% when stretched, so d ln m/d ln V is 0.59.", "The remaining notes are on the crystal's structure and ground state.", "The crystal's relaxation began in space group C2/m with 8 atoms in the primitive cell, and ended within 0.03 Å of the higher symmetry of space group Immm."]}, "run_times": {"this_property": ["r²SCAN relaxation in a fixed cell, 6 runs (16 atoms, 432 k-points, spin-polarised): from 26 s (2 steps) to 2.5 min (4 steps) on 16 vCPUs, summing to 6.6 min."]}}